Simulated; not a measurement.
{"formula": "CaPuO2I", "space_group": "P2_1/m", "property": "magnetic ground state among collinear orders", "method": {"name": "r²SCAN+U (U = 1 eV on Pu)", "program": "dft", "known_error": "Our tests don't give its error for the magnetic order of a compound of Np or Pu, and it can choose the wrong order, or give one to a crystal that really has none."}, "notes": ["The moments are spins alone, and a site's is that within a sphere whose radius is about 0.4 of its atom's shortest bond.", "A label such as O1 counts that element's sites, in the structure's order.", "The values with spin–orbit coupling rest on a further run, with no atom moved and the spins started along c. All the others leave it out. A small change in an actinide's spin doesn't show that the coupling matters little.", "The moments on plutonium are the spins alone, without the orbital moment, which opposes the spin and is usually as large or larger. The real moments on plutonium, and their order, may be quite different, or they may vanish. With five 5f electrons plutonium's real moment is about 1 μB at most, and with six it is zero, so a larger spin here doesn't mean a larger real moment.", "With spin–orbit coupling a gap in r²SCAN+U is usually too narrow, so it needn't be nearer the real one than the gap without."], "caution": "Some of these results are doubtful; see the notes after them.", "values": {"magnetic_order": "antiferromagnetic", "kind_of_order_is_decided_in_this_method": true, "net_moment_μB_per_formula_unit": 0.0, "site_moments_μB": {"Pu": [4.19, -4.19], "O1": [0.05, -0.05]}, "with_spin_orbit": {"sizes_of_spin_moments_μB": {"Pu": 4.04}}, "without_it_on_the_same_k_points": {"sizes_of_spin_moments_μB": {"Pu": 4.19}}, "list_of_orders": [{"order": "the ground state's order (spins opposed in none of the Pu–Pu pairs at 3.66 Å, none at 4.24 Å, all at 5.19 Å and all at 6.64 Å)", "energy_meV_per_magnetic_atom": -1.2}, {"order": "spins opposed in none of the Pu–Pu pairs at 3.66 Å, none at 4.24 Å, all at 5.19 Å and none at 6.64 Å", "energy_meV_per_magnetic_atom": -1.1}, {"order": "parallel spins", "energy_meV_per_magnetic_atom": 0}, {"order": "spins opposed in none of the Pu–Pu pairs at 3.66 Å, none at 4.24 Å, none at 5.19 Å and all at 6.64 Å", "energy_meV_per_magnetic_atom": 0.1}, {"order": "spins opposed in all of the Pu–Pu pairs at 3.66 Å, none at 4.24 Å, all at 5.19 Å and none at 6.64 Å", "energy_meV_per_magnetic_atom": 7.0}]}, "structure": {"cell": {"a": 7.1, "b": 4.243, "c": 7.977, "beta": 104.36}, "sites": [["Ca", "2e", 0.1318, 0.25, 0.4067], ["Pu", "2e", 0.1564, 0.25, 0.9052], ["O", "2e", 0.9736, 0.25, 0.1088], ["O", "2e", 0.9922, 0.25, 0.6352], ["I", "2e", 0.5327, 0.25, 0.263]], "relaxed_in": "r²SCAN+U (U = 1 eV on Pu)", "starting_structure": "a calculated one from the Open Quantum Materials Database"}, "ground_state": {"method": "r²SCAN+U", "program": "dft", "energy_above_hull_meV_per_atom": 9}, "notes_on_the_results": {"notes": ["By their coarse meshes of k-points, the list's energies can be several meV off.", "Spins are parallel out to 4.24 Å, and opposed in all of the Pu–Pu pairs at 5.19 Å and in all at 6.64 Å. The spins form alternating (101) layers, 4.6 Å apart.", "This is the lowest state found from ten collinear starts. The list's distances and energies, per Pu, are from rougher runs with fewer k-points, on the structure relaxed from parallel spins. With the full k-points, and relaxed only where that promised a gain, this state lies 1.2 meV per Pu below parallel spins. Relaxing this order promised next to no gain, so its structure is the one to which the parallel start relaxed. The list leaves out further states, from +7.3 up.", "An order of the f orbitals shifts atoms by up to 0.03 Å, which is averaged out in the structure that is given. Before that averaging, Pu has 4 O at 2.18 to 2.33 Å.", "The electrons with a U may settle in several states, and this is the lowest that a search found in this cell. The orbitals with a U have less symmetry than the starting structure, and the atoms were free to follow."]}}